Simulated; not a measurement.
{"formula": "HfRhBi", "space_group": "F-43m", "property": "large polarons", "method": {"name": "r²SCAN, by Fröhlich's model and Feynman's solution of it, from the band masses, the Born charges and the vibrations at Γ", "program": "dft", "known_error": "In our tests on six simple semiconductors and halides, the electrons' coupling lay within 20% of the value that follows from measurements in five (listed by Devreese, arXiv:cond-mat/0004497) and was half of it in CuCl (whose measured phonon we took from memory), and holes, edges of d or f bands and compounds of Pb, Bi or Po weren't tested."}, "notes": ["Spin–orbit coupling is left out. Where an edge is made of the levels of Hf or Bi, other than s levels, it can change that carrier's mass severalfold, and the other values change with the mass.", "Masses are in electron masses, at the polar phonons' energy from each band edge, and α is the Fröhlich coupling. The model leaves out short-range forces, which can trap a carrier whatever its α.", "The remaining notes are on the crystal's structure and ground state.", "The ground state's two gaps alone don't show whether spin–orbit coupling has inverted the bands.", "Without spin–orbit coupling, the gap in r²SCAN of a compound of Pb, Bi or Po can be far wider than the real one, as it is in PbTe and Bi₂Te₃."], "caution": "Some of these results are doubtful; see the notes after them.", "structure": {"cell": {"a": 6.379}, "sites": [["Hf", "4a", 0, 0, 0], ["Rh", "4c", 0.25, 0.25, 0.25], ["Bi", "4b", 0.5, 0.5, 0.5]], "relaxed_in": "r²SCAN", "starting_structure": "a calculated one, made by putting other elements into a structure from the Materials Project or the Crystallography Open Database and relaxing it with the learned potential PET-OMat"}, "values": {"electron_frohlich_coupling": 0.131, "electron_polaron_binding_meV": 3.4, "electron_polaron_mass_m_e": 0.17, "hole_frohlich_coupling": 0.215, "hole_polaron_binding_meV": 5.6, "hole_polaron_mass_m_e": 0.47, "mean_longitudinal_polar_phonon_meV": 26}, "ground_state": {"method": "r²SCAN", "program": "dft", "energy_above_hull_meV_per_atom": 0, "magnetic_order": "none"}, "notes_on_the_results": {"notes": ["ε∞ is 18.46 and ε₀ is 24.8, and 1/ε∞ − 1/ε₀, as a mean over directions, is 0.0139. The longitudinal polar modes that screen most lie at about 26 meV.", "Electrons, at Γ: the conductivity mass is 0.17, and α uses ⟨√m⟩² = 0.17. Summed over the polar modes, α is 0.13, and with a mean phonon of 26 meV the length √(ħ/2mω) is 29.5 Å. The polaron is bound by 3.4 meV, and its mass is 0.17.", "Holes, at Γ: the conductivity mass is 0.45, and α uses ⟨√m⟩² = 0.45, over 3 bands. Summed over the polar modes, α is 0.21, and with a mean phonon of 26 meV the length √(ħ/2mω) is 18.0 Å. The polaron is bound by 5.6 meV, and its mass is 0.47. By direction and band, the masses run from about 0.092 to 2.0 or more, so one mass stands for them only roughly.", "With so narrow a calculated gap, ε∞ and a light band's mass can be far off, and the polarons' values with them.", "Spin–orbit coupling may invert the bands, and these values, which leave it out, could then be far off."]}, "run_times": {"this_property": ["r²SCAN DFPT Γ-point phonons, permittivity and Born charges with their ground state (3 atoms, 8×8×8 k-mesh, 12×12×12 k-mesh for the density and further k-points of its own for the field's response): 44 s on 4 vCPUs (AMD EPYC).", "r²SCAN single point with band energies (3 atoms, 7×7×7 k-mesh, bands at 49 k-points): 6 s on 4 vCPUs (AMD EPYC).", "Together these used 3.3 vCPU-minutes."]}}